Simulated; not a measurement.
{"material": "amorphous Ge₃₉Si₂₄Te₃₇", "family": "selector and phase-change alloys", "design": {"base": "Te", "second": "Si", "second_percent": 24, "third": "Ge", "third_percent": 39, "fourth": null, "fourth_percent": 0}, "nominal_atomic_percent": {"Ge": 39.0, "Si": 24.0, "Te": 37.0}, "method": "One cell of this glass, which learned potentials quenched from the melt and DFT then relaxed. One cell's values scatter about the glass's. The melts were cooled under a load, which was chosen to bring six trial glasses near their measured densities. So fast a quench leaves more disorder than a real glass has, and the composition may really crystallise or unmix. VASP then calculated the cells in r²SCAN+rVV10 at one k-point, without spin. A cell counts as relaxed if no force is over 0.15 eV/Å. A learned potential proposes how the ions follow a strain or a field, and directions in which it slides are pinned. That can leave one cell's modulus a fifth too high. The moduli are Voigt's averages, an upper bound. Neighbours are counted within 0.4 Å of the sum of their covalent radii but not across four-membered rings, and their means are over the atoms. The mean bond length averages each kind of bond's median. The formation energy is from the elements' crystals and molecules, whose runs had their own cutoff and k-meshes, with no correction. The electrons' responses are plain r²SCAN's. The spectrum is of independent electrons on a finer mesh, with the empty bands raised by HSE06's shift. Tauc's line is fitted where α is 100,000 to 400,000 per cm. The index is at 1550 nm, from that spectrum alone. The index leaves out the defects' absorption, below the Tauc gap or under 0.25 eV in r²SCAN. A nearly gapless cell's index can be a fifth from the others'.", "check_against_measurements": {"summary": "Against measurements on chalcogenide films and glasses, this method's mean error, and its root-mean-square error in a change, were: density 3% low and 4% (32 cases, and 1 with no value); Young's modulus 14% low and 20% (32 cases); index 7% high and 11% (18 cases); dielectric constant κ 4% high and 24% (8 cases, and 2 with no value); Tauc gap 22% low and 29% (27 cases). Over amorphous materials of all sorts, they were 1% high and 2% for 50 bond lengths, and 1% high and 13% for 53 coordination numbers. Between like materials the Tauc gap did no better than predicting no change. There were too few cases to judge dielectric constant κ. No formation energy or thermal conductivity was compared.", "properties": {"density": {"bar": "met", "least_change_taken_as_resolved": "10%"}, "Young's modulus": {"bar": "missed, with an error in a change of 20%, against a bar of 13% and 44% for predicting no change", "least_change_taken_as_resolved": "22%"}, "refractive index": {"bar": "missed, with an error in a change of 11%, against a bar of 3.5% and 22% for predicting no change", "least_change_taken_as_resolved": "13%"}, "mean bond length": {"bar": "missed, with an error in a change of 2.7% among films, against a bar of 2% and 22% for predicting no change", "least_change_taken_as_resolved": "4%"}, "mean coordination number": {"bar": "missed, with an error in a change of 13% (15% among films), against a bar of 10% and 69% for predicting no change", "least_change_taken_as_resolved": "17%"}}, "failed": {"Tauc gap, between like materials": "an error in a change of 29%, against a bar of 9% and 24% for predicting no change"}}, "atoms_in_the_cell": {"Ge": 39, "Si": 24, "Te": 37}, "density_g_per_cm3": 4.817, "youngs_modulus_gpa": 41.079, "mean_coordination": 3.22, "mean_bond_length_angstrom": 2.534, "formation_energy_ev_per_atom": 0.108, "bulk_modulus_gpa": 30.332, "shear_modulus_gpa": 16.119, "failures": [], "structure_from_the_learned_potential": {"cubic_cell_side_angstrom": 14.177, "positions_angstrom": {"Ge": [[5.752, 9.818, 11.129], [3.055, 1.72, 4.963], [12.634, 13.918, 10.79], [3.028, 11.748, 12.974], [13.631, 13.58, 0.257], [13.959, 10.841, 7.152], [9.477, 3.783, 10.696], [7.629, 11.417, 11.875], [8.733, 10.39, 1.265], [7.222, 4.328, 11.741], [7.769, 3.077, 3.379], [3.493, 10.702, 10.781], [13.845, 9.904, 13.616], [2.597, 1.207, 12.167], [4.447, 13.836, 13.043], [10.801, 2.711, 12.743], [2.252, 13.931, 10.163], [13.807, 9.278, 1.828], [10.305, 5.065, 7.139], [1.687, 9.484, 3.366], [11.583, 11.555, 6.776], [3.676, 4.245, 14.061], [0.444, 3.107, 0.9], [13.902, 3.259, 10.18], [11.891, 7.303, 9.997], [3.907, 9.567, 7.83], [10.981, 0.642, 9.217], [4.067, 12.517, 9.078], [10.221, 13.691, 7.129], [10.878, 10.188, 4.825], [13.76, 0.655, 7.109], [7.063, 6.291, 13.341], [7.266, 1.084, 1.915], [1.427, 4.967, 10.874], [5.83, 4.428, 2.821], [1.684, 9.029, 10.339], [2.659, 11.594, 4.481], [3.655, 13.81, 3.803], [3.258, 7.27, 3.075]], "Si": [[3.062, 8.068, 13.681], [8.202, 2.349, 5.636], [5.632, 6.742, 3.423], [0.457, 1.416, 13.365], [6.679, 0.634, 6.087], [11.711, 10.251, 12.545], [12.974, 2.269, 2.379], [0.658, 12.008, 13.037], [1.701, 6.832, 9.296], [12.077, 9.713, 10.277], [3.675, 3.543, 3.522], [0.365, 12.504, 10.711], [5.938, 4.475, 0.407], [3.22, 3.557, 11.774], [2.725, 6.235, 0.92], [0.542, 1.694, 5.135], [8.335, 8.229, 4.467], [0.5, 5.539, 0.651], [2.703, 2.816, 1.535], [10.858, 2.26, 1.163], [12.95, 1.862, 11.876], [0.241, 6.148, 12.594], [1.039, 8.329, 12.512], [14.157, 10.487, 9.536]], "Te": [[7.694, 13.204, 7.72], [11.32, 12.804, 12.817], [10.225, 10.597, 8.799], [6.623, 6.921, 5.739], [3.652, 6.786, 7.815], [10.491, 1.34, 5.31], [4.709, 10.244, 5.315], [9.765, 4.307, 2.237], [9.711, 0.099, 1.715], [6.898, 2.358, 13.564], [10.709, 7.569, 4.989], [6.451, 9.364, 8.681], [6.275, 13.518, 3.93], [5.922, 13.466, 10.797], [1.533, 12.701, 6.7], [9.584, 9.062, 13.158], [12.956, 6.777, 2.047], [13.412, 3.764, 4.398], [11.953, 5.952, 12.214], [4.562, 1.598, 7.104], [13.859, 0.076, 3.337], [13.571, 6.582, 8.148], [0.297, 8.816, 5.588], [4.9, 7.363, 12.018], [2.539, 5.419, 4.779], [11.864, 10.91, 2.501], [3.147, 0.299, 1.362], [6.926, 12.074, 0.172], [8.023, 3.764, 7.709], [9.537, 6.665, 9.147], [7.608, 7.786, 2.055], [11.993, 2.987, 8.294], [9.167, 1.065, 11.085], [1.44, 1.832, 8.679], [8.321, 10.703, 4.82], [3.696, 10.138, 0.797], [5.181, 3.725, 10.179]]}}, "structure_relaxed_by_dft": {"cubic_cell_side_angstrom": 14.155, "positions_angstrom": {"Ge": [[5.79, 9.739, 11.141], [3.0, 1.722, 4.961], [12.583, 13.921, 10.83], [3.022, 11.663, 12.981], [13.566, 13.568, 0.306], [13.993, 10.805, 7.155], [9.561, 3.782, 10.626], [7.682, 11.329, 11.887], [8.801, 10.301, 1.284], [7.305, 4.325, 11.701], [7.752, 3.012, 3.312], [3.548, 10.663, 10.785], [13.863, 9.884, 13.575], [2.487, 1.307, 12.126], [4.229, 13.84, 12.935], [10.747, 2.774, 12.735], [2.212, 13.97, 10.173], [13.837, 9.27, 1.803], [10.232, 5.149, 7.137], [1.664, 9.404, 3.391], [11.603, 11.51, 6.804], [3.704, 4.297, 14.055], [0.449, 3.169, 0.92], [13.816, 3.254, 10.147], [11.889, 7.285, 10.026], [3.923, 9.533, 7.817], [10.94, 0.549, 9.204], [4.083, 12.567, 9.168], [10.147, 13.553, 7.148], [10.974, 10.179, 4.799], [13.671, 0.67, 7.096], [7.127, 6.321, 13.284], [7.194, 1.023, 1.818], [1.376, 4.973, 10.852], [5.82, 4.428, 2.817], [1.716, 9.033, 10.284], [2.755, 11.484, 4.424], [3.62, 13.776, 3.748], [3.26, 7.269, 3.106]], "Si": [[3.097, 8.088, 13.662], [8.161, 2.319, 5.596], [5.635, 6.744, 3.436], [0.399, 1.45, 13.374], [6.634, 0.591, 6.046], [11.695, 10.211, 12.542], [12.92, 2.299, 2.343], [0.666, 12.022, 13.059], [1.689, 6.825, 9.264], [12.083, 9.699, 10.282], [3.676, 3.52, 3.5], [0.354, 12.529, 10.742], [5.978, 4.511, 0.397], [3.231, 3.622, 11.758], [2.716, 6.291, 0.943], [0.483, 1.729, 5.13], [8.353, 8.24, 4.462], [0.505, 5.593, 0.677], [2.714, 2.81, 1.509], [10.818, 2.32, 1.135], [12.875, 1.905, 11.881], [0.253, 6.17, 12.598], [1.092, 8.329, 12.47], [0.001, 10.515, 9.546]], "Te": [[7.595, 13.115, 7.719], [11.277, 12.763, 12.843], [10.206, 10.491, 8.795], [6.62, 6.971, 5.749], [3.678, 6.779, 7.844], [10.402, 1.203, 5.297], [4.778, 10.127, 5.293], [9.719, 4.368, 2.211], [9.702, 0.152, 1.659], [6.894, 2.371, 13.515], [10.725, 7.564, 5.032], [6.479, 9.396, 8.651], [6.219, 13.427, 3.896], [5.936, 13.538, 10.906], [1.553, 12.64, 6.546], [9.514, 9.023, 13.057], [12.892, 6.814, 2.038], [13.245, 3.747, 4.416], [11.928, 6.068, 12.341], [4.496, 1.437, 7.1], [13.881, 0.102, 3.281], [13.52, 6.559, 8.11], [0.353, 8.714, 5.646], [4.897, 7.292, 11.978], [2.5, 5.362, 4.752], [11.948, 10.959, 2.476], [3.081, 0.255, 1.271], [6.99, 11.961, 0.226], [7.987, 3.764, 7.657], [9.489, 6.68, 9.2], [7.594, 7.741, 2.06], [11.954, 2.894, 8.214], [9.147, 1.072, 11.038], [1.396, 1.84, 8.647], [8.41, 10.733, 4.759], [3.799, 10.126, 0.86], [5.193, 3.785, 10.157]]}}, "run_times": ["melt and quench on a learned NEP in LAMMPS, and an anneal on PET-MAD-S 1.6, 6 runs (100 atoms): 1,316 to 1,914 s each on 4 vCPUs (AMD EPYC).", "r²SCAN+rVV10 relaxation in VASP, 6 runs (100 atoms): 598 to 1,452 s each on 16 vCPUs (AMD EPYC, Intel Xeon).", "r²SCAN response to a field in VASP, 3 runs (100 atoms): 1,281 to 2,701 s each on 16 vCPUs (AMD EPYC, Intel Xeon).", "r²SCAN+rVV10 force constants in VASP, 3 runs (100 atoms): 532 to 848 s each on 16 vCPUs (AMD EPYC).", "r²SCAN+rVV10 elastic constants in VASP, 6 runs (100 atoms): 660 to 1,370 s each on 16 vCPUs (AMD EPYC, Intel Xeon).", "HSE06 levels in VASP, 4 runs (100 atoms): 137 to 169 s each on 16 vCPUs (AMD EPYC).", "r²SCAN optical spectrum in VASP, 4 runs (100 atoms): 480 to 851 s each on 16 vCPUs (AMD EPYC).", "r²SCAN response to a field in VASP, with no result: 87 s on 16 vCPUs (AMD EPYC)."]}